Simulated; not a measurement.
{"formula": "MoSi2", "space_group": "I4/mmm", "property": "a first look at the mean thermal expansion and, from orthorhombic up, each axis's", "method": {"name": "quasi-harmonic phonons in a learned potential, starting from the crystal as relaxed in r²SCAN", "program": "the learned potential PET-MAD", "settings": {"potential": "PET-MAD"}, "run_in": "PET-MAD", "by_quantity": ["bulk modulus: PET-MAD, Reuss's bound at 300 K, on a structure that the potential relaxed and DFT didn't", "Grüneisen parameter: PET-MAD, quasi-harmonic to first order, on a structure that the potential relaxed and DFT didn't, at 300 K", "heat capacity: PET-MAD, quasi-harmonic to first order, at constant pressure, on a structure that the potential relaxed and DFT didn't, at 300 K", "linear thermal expansion: PET-MAD, quasi-harmonic to first order, on a structure that the potential relaxed and DFT didn't, at 300 K; a mean over directions", "mean linear thermal expansion: PET-MAD, quasi-harmonic to first order, on a structure that the potential relaxed and DFT didn't; a mean over directions"], "in_general": "The potential, not DFT, relaxes the crystal, whose phonons are calculated with it pulled and pushed. Grüneisen's relation gives the expansion, at the volume of 0 K. A potential's phonons can change erratically with strain. Which axis expands most is often wrong. The potential gives the forces and stresses. Our own scripts relax the crystal and take its compliance and force constants by finite differences, phonopy interpolates those, and the scripts sum over the modes.", "caveats": ["This first-order formula was chosen here over the full quasi-harmonic one because it matched measured expansions better, and this crystal may have been among those compared."]}, "caution": "Some of these results are doubtful; see the notes after them.", "structure": {"cell": {"a": 3.202, "c": 7.819}, "sites": [["Mo", "2a", 0, 0, 0], ["Si", "4e", 0, 0, 0.3353]], "relaxed_in": "r²SCAN", "starting_structure": "a measured one from the Crystallography Open Database"}, "values": {"mean_linear_thermal_expansion_at_300_K_by_a_learned_potential_in_10⁻⁶/K": 8.3, "mean_linear_thermal_expansion_from_300_to_1000_K_by_a_learned_potential_in_10⁻⁶/K": 9.3, "mean_Grüneisen_parameter_at_300_K_by_a_learned_potential": 1.72, "thermal_pressure_coefficient_at_300_K_by_a_learned_potential_in_MPa/K": 4.56, "Reuss_bulk_modulus_at_300_K_by_a_learned_potential_in_GPa": "180.6 (and 187.1 at 0 K without vibrations)", "heat_capacity_at_constant_pressure_at_300_K_by_a_learned_potential_in_J/(K·mol_of_atoms)": 21.6, "thermal_expansion_along_a_at_300_K_by_a_learned_potential_in_10⁻⁶/K": 5.8, "thermal_expansion_along_b_at_300_K_by_a_learned_potential_in_10⁻⁶/K": 5.8, "thermal_expansion_along_c_at_300_K_by_a_learned_potential_in_10⁻⁶/K": 13.3}, "notes_on_the_results": {"notes": ["Thermal expansion, quasi-harmonic to first order, in the learned potential PET-MAD, which learned r²SCAN. The potential itself relaxed the crystal, to 13.28 Å³ per atom, and every value here is for that structure, which DFT didn't relax. The phonons are on a dense mesh, with the crystal pulled and pushed a little. The axes are those of its cell in I4/mmm, with a = 3.21 and c = 7.75 Å. The values along them are very unsure: the length of our pulls alone can part two equivalent directions by 10 × 10⁻⁶/K, as it did when hcp Zr was treated as orthorhombic. It leaves out electrons, spins, defects, melting and other changes of phase, and any anharmonicity beyond the modes' shift with strain.", "At 300 K the mean linear coefficient is 8.3 × 10⁻⁶/K: 5.8 across c and 13.3 along c. The mean coefficient is 3.0 at 100 K, 6.9 at 200 K, 8.9 at 400 K, 9.2 at 500 K, 9.5 at 700 K and 9.6 at 1000 K, and averages 9.3 from 300 to 1000 K. The modes and the stiffness are kept as at 0 K, so a real crystal's coefficient usually rises further when hot.", "At 300 K the coefficient is the mean Grüneisen parameter, 1.72, times the heat capacity, 2.65 J/(K cm³), over three times the bulk modulus, 183.3 GPa by Reuss's bound, all at the volume that zero-point motion gives at 0 K. The first two multiply to the thermal pressure coefficient, by which the pressure rises at fixed volume: 4.56 MPa/K.", "The lowest third of the modes, at 207 cm⁻¹ on average and with 60% of their kinetic energy on Mo, have a Grüneisen parameter of 1.44, and add 2.5 × 10⁻⁶/K to the mean coefficient. For the middle third (274 cm⁻¹, 66% on Si) those are 1.89 and 3.1, and for the highest (365 cm⁻¹, 95% on Si) 1.86 and 2.7.", "If the cell were held, the thermal pressure would grow by 3.49 across c and 7.18 along c, in MPa/K. The compliances that turn that into strain, at the volume of 0 K, are S₁₁ + S₁₂ = 2.20, S₁₃ = −0.26 and S₃₃ = 2.10 per TPa.", "Zero-point motion changes the static crystal's volume by +0.60%, and warming to 300 K by a further +0.41%. That takes the bulk modulus from the static crystal's 187.1 GPa to 180.6. The heat capacity at 300 K is 21.3 J/(K·mol of atoms) at constant volume, and 21.6 at constant pressure."], "on_the_method": {"caveats": ["The phonons are on a dense mesh, with the crystal pulled and pushed a little. The axes are those of its cell in I4/mmm, with a = 3.21 and c = 7.75 Å. The values along them are very unsure: the length of our pulls alone can part two equivalent directions by 10 × 10⁻⁶/K, as it did when hcp Zr was treated as orthorhombic. It leaves out electrons, spins, defects, melting and other changes of phase, and any anharmonicity beyond the modes' shift with strain."]}}, "run_times": {"this_calculation": ["The learned potential PET-MAD, relaxation (3 atoms): 17 s on 4 vCPUs (Intel Xeon).", "The learned potential PET-MAD, relaxation, and quasi-harmonic phonons in supercells (3-atom unit cell): 84 s on 4 vCPUs (Intel Xeon).", "Together these used 6.7 vCPU-minutes."]}}